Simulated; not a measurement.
{"formula": "Al2O3", "space_group": "R-3c", "property": "a first look at the mean thermal expansion and, from orthorhombic up, each axis's", "method": {"name": "quasi-harmonic phonons in a learned potential, starting from the crystal as relaxed in r²SCAN", "program": "the learned potential PET-MAD", "settings": {"potential": "PET-MAD"}, "run_in": "PET-MAD", "by_quantity": ["bulk modulus: PET-MAD, Reuss's bound at 300 K, on a structure that the potential relaxed and DFT didn't", "Grüneisen parameter: PET-MAD, quasi-harmonic to first order, on a structure that the potential relaxed and DFT didn't, at 300 K", "heat capacity: PET-MAD, quasi-harmonic to first order, at constant pressure, on a structure that the potential relaxed and DFT didn't, at 300 K", "linear thermal expansion: PET-MAD, quasi-harmonic to first order, on a structure that the potential relaxed and DFT didn't, at 300 K; a mean over directions", "mean linear thermal expansion: PET-MAD, quasi-harmonic to first order, on a structure that the potential relaxed and DFT didn't; a mean over directions"], "in_general": "The potential, not DFT, relaxes the crystal, whose phonons are calculated with it pulled and pushed. Grüneisen's relation gives the expansion, at the volume of 0 K. A potential's phonons can change erratically with strain. Which axis expands most is often wrong. The potential gives the forces and stresses. Our own scripts relax the crystal and take its compliance and force constants by finite differences, phonopy interpolates those, and the scripts sum over the modes.", "caveats": ["The phonons are on a dense mesh, with the crystal pulled and pushed a little. The axes are those of its cell in R-3c, with a = 4.76 and c = 12.99 Å. The values along them are very unsure: the length of our pulls alone can part two equivalent directions by 10 × 10⁻⁶/K, as it did when hcp Zr was treated as orthorhombic. It leaves out electrons, spins, defects, melting and other changes of phase, and any anharmonicity beyond the modes' shift with strain.", "This first-order formula was chosen here over the full quasi-harmonic one because it matched measured expansions better, and this crystal may have been among those compared."]}, "values": {"mean_linear_thermal_expansion_at_300_K_by_a_learned_potential_in_10⁻⁶/K": 6.6, "mean_linear_thermal_expansion_from_300_to_1000_K_by_a_learned_potential_in_10⁻⁶/K": 8.9, "mean_Grüneisen_parameter_at_300_K_by_a_learned_potential": 1.44, "thermal_pressure_coefficient_at_300_K_by_a_learned_potential_in_MPa/K": 4.53, "Reuss_bulk_modulus_at_300_K_by_a_learned_potential_in_GPa": "228.0 (and 238.8 at 0 K without vibrations)", "heat_capacity_at_constant_pressure_at_300_K_by_a_learned_potential_in_J/(K·mol_of_atoms)": 16.4, "thermal_expansion_along_a_at_300_K_by_a_learned_potential_in_10⁻⁶/K": 5.8, "thermal_expansion_along_b_at_300_K_by_a_learned_potential_in_10⁻⁶/K": 5.8, "thermal_expansion_along_c_at_300_K_by_a_learned_potential_in_10⁻⁶/K": 8.2}, "structure": {"cell": {"a": 4.759, "c": 12.995}, "sites": [["Al", "12c", 0, 0, 0.1481], ["O", "18e", 0.3064, 0, 0.25]], "relaxed_in": "r²SCAN", "starting_structure": "a measured one from the Crystallography Open Database"}, "notes_on_the_results": {"notes": ["Thermal expansion, quasi-harmonic to first order, in the learned potential PET-MAD, which learned r²SCAN. The potential itself relaxed the crystal, to 8.51 Å³ per atom, and every value here is for that structure, which DFT didn't relax. The phonons are on a dense mesh, with the crystal pulled and pushed a little. The axes are those of its cell in R-3c, with a = 4.76 and c = 12.99 Å. The values along them are very unsure: the length of our pulls alone can part two equivalent directions by 10 × 10⁻⁶/K, as it did when hcp Zr was treated as orthorhombic. It leaves out electrons, spins, defects, melting and other changes of phase, and any anharmonicity beyond the modes' shift with strain.", "At 300 K the mean linear coefficient is 6.6 × 10⁻⁶/K: 5.8 across c and 8.2 along c. The mean coefficient is 1.1 at 100 K, 4.3 at 200 K, 7.8 at 400 K, 8.5 at 500 K, 9.3 at 700 K, 9.7 at 1000 K and 9.9 at 1300 K, and averages 8.9 from 300 to 1000 K. The modes and the stiffness are kept as at 0 K, so a real crystal's coefficient usually rises further when hot.", "At 300 K the coefficient is the mean Grüneisen parameter, 1.44, times the heat capacity, 3.14 J/(K cm³), over three times the bulk modulus, 230.1 GPa by Reuss's bound, all at the volume that zero-point motion gives at 0 K. The first two multiply to the thermal pressure coefficient, by which the pressure rises at fixed volume: 4.53 MPa/K.", "The lowest third of the modes, at 303 cm⁻¹ on average and with 58% of their kinetic energy on Al, have a Grüneisen parameter of 1.34, and add 2.6 × 10⁻⁶/K to the mean coefficient. For the middle third (471 cm⁻¹, 60% on O) those are 1.52 and 2.3, and for the highest (669 cm⁻¹, 77% on O) 1.53 and 1.6.", "If the cell were held, the thermal pressure would grow by 4.30 across c and 4.93 along c, in MPa/K. The compliances that turn that into strain, at the volume of 0 K, are S₁₁ + S₁₂ = 1.79, S₁₃ = −0.40 and S₃₃ = 2.35 per TPa.", "Zero-point motion changes the static crystal's volume by +1.05%, and warming to 300 K by a further +0.26%. That takes the bulk modulus from the static crystal's 238.8 GPa to 228.0. The heat capacity at 300 K is 16.3 J/(K·mol of atoms) at constant volume, and 16.4 at constant pressure."]}, "run_times": {"this_calculation": ["The learned potential PET-MAD, relaxation (10 atoms): 14 s on 4 vCPUs (AMD EPYC).", "The learned potential PET-MAD, relaxation, and quasi-harmonic phonons in supercells (10-atom unit cell): 85 s on 4 vCPUs (AMD EPYC).", "Together these used 6.6 vCPU-minutes."]}}